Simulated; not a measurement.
{"formula": "K4SnO4", "space_group": "P-1", "property": "spin–orbit splittings at the band edges", "method": {"name": "r²SCAN with spin–orbit coupling", "program": "dft", "known_error": "In our tests on 11 semiconductors with no atom heavier than tellurium, r²SCAN's split-off energies were typically 5% under the measured ones (in Carrier and Wei, arXiv:cond-mat/0403409), while its gaps are usually too narrow, and its spin splittings have had only one test against measurement (Sakano et al., arXiv:1205.3005)."}, "notes": ["The bands, and so the gap, were made self-consistent with spin–orbit coupling, with no atom moved.", "The crystal has an inversion, which with time reversal keeps every level twofold, so no band's spins are split.", "Coordinates of k are in the reciprocal axes of the conventional cell.", "The remaining notes are on the crystal's structure and ground state.", "The gap in r²SCAN is typically 20 to 30% too narrow, by our tests."], "values": {"r²SCAN_gap_without_the_coupling_eV": 2.98, "r²SCAN_gap_with_the_coupling_eV": 2.98, "valence_top_at": "zone-boundary point k = (0.5, 0.5, 0)", "conduction_bottom_at": "Γ", "valence_spin_splitting_meV": 0, "valence_spin_splitting_coefficient_α_eV_Å": 0, "conduction_spin_splitting_meV": 0, "conduction_spin_splitting_coefficient_α_eV_Å": 0}, "structure": {"cell": {"a": 6.502, "b": 6.516, "c": 9.736, "alpha": 71.77, "beta": 79.76, "gamma": 67.15}, "sites": [["K", "2i", 0.2224, 0.4604, 0.1157], ["K", "2i", 0.2417, 0.2622, 0.5258], ["K", "2i", 0.2573, 0.9129, 0.3314], ["K", "2i", 0.2746, 0.0112, 0.9409], ["Sn", "2i", 0.2785, 0.6549, 0.7467], ["O", "2i", 0.0327, 0.7964, 0.8787], ["O", "2i", 0.1324, 0.66, 0.585], ["O", "2i", 0.4641, 0.3419, 0.8544], ["O", "2i", 0.4679, 0.8468, 0.6921]], "relaxed_in": "r²SCAN", "starting_structure": "a measured one from the Crystallography Open Database"}, "ground_state": {"method": "r²SCAN", "program": "dft", "energy_above_hull_meV_per_atom": 0, "magnetic_order": "none"}, "notes_on_the_results": {"notes": ["Without the coupling, neither edge is a threefold level that lies clear of the other bands, so no split-off energy is given."]}, "run_times": {"this_property": ["r²SCAN+SOC single point with band energies (18 atoms, 32 k-points, with a search for the band edges over many further k-points): 23 s on 16 vCPUs (AMD EPYC)."]}}